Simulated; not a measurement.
{"formula": "Hf", "space_group": "P6/mmm", "property": "relaxed structure and formation energy", "method": {"name": "r²SCAN", "program": "dft", "known_error": "On elements in our tests, it missed measured volumes by 1.5% on average. Its competing phases and elements may have used one too. Put on one zero, their energies agreed within 0.13 meV per atom in nine of ten, but about one magnetic run in fifty ended in another state."}, "notes": ["A learned potential took the relaxation's first steps, and DFT finished it. No distortion of lower symmetry was looked for, except any that an order of spins or orbitals brings, so the crystal may be unstable against one.", "The values with spin–orbit coupling rest on a further run, with no atom moved. All the others leave it out.", "The hull is built from a list of measured and predicted phases of these elements, in the same method. Most of those were relaxed by a learned potential and then loosely by DFT, which in a few left the potential's cell as it was.", "In our tests the cohesive energies of 22 transition metals missed by 0.4 eV per atom on average, and a compound carries its elements' errors in proportion.", "The states at the Fermi level are averaged over about 0.1 eV.", "A label such as Hf1 counts that element's sites, in the structure's order.", "The formation energy is relative to hcp Hf.", "The relaxed crystal is itself among the listed phases, one from the Materials Project."], "values": {"formation_energy_eV_per_atom": 0.034, "energy_above_hull_meV_per_atom": 34, "cohesive_energy_eV_per_atom": 6.33, "band_gap_eV": 0.0, "states_at_fermi_level_per_eV_per_atom": 0.67, "unenhanced_sommerfeld_coefficient_mJ_per_K2_per_mol_of_atoms": 1.58, "density_g_per_cm3": 13.44, "volume_Å3_per_atom": 22.06, "magnetic_order": "none", "formation_energy_with_spin_orbit_eV_per_atom": 0.036, "band_gap_with_spin_orbit_eV": 0.0, "states_at_fermi_level_with_spin_orbit_per_eV_per_atom": 0.67, "dimensions_of_bonding": 3, "is_polar": false, "nearest_neighbours_Å": {"Hf–Hf": 2.87}, "neighbours": {"Hf1": "14 Hf (2 at 3.09 and 12 at 3.26 Å)", "Hf2": "11 Hf (3 at 2.87, 2 at 3.09 and 6 at 3.26 Å)"}}, "measured": ["Measured on Hf (phase not stated): Sommerfeld coefficient 2.15 mJ/(K²·mol of atoms) (normal state, high-purity sample, low-temperature calorimetry).", "Measured on Hf (hex, P63/mmc): Sommerfeld coefficient 2.16 mJ/(K²·mol of atoms).", "Measured on Hf (P63/mmc): Sommerfeld coefficient 2.16 mJ/(K²·mol of atoms) (normal state, critically selected value, low-temperature calorimetry).", "Measured on Hf (P63/mmc): band gap 0 eV (a metal, no gap).", "Measured on Hf (phase not stated): band gap 0 eV (a metal, no gap).", "Measured on Hf (P63/mmc): cohesive energy 618.4 kJ/mol, or 6.409 eV per atom (sublimation enthalpy to atoms).", "Measured on Hf (P63/mmc): cohesive energy 619.4 kJ/mol.", "Measured on Hf (P63/mmc): cohesive energy 6.35 eV per atom (sublimation energy).", "Measured on Hf (α, hexagonal, P63/mmc): density 13.31 g/cm³ (293 K).", "Measured on Hf (α, P63/mmc): density 13.3 g/cm³.", "Measured on Hf (α, P63/mmc): density 13.1 g/cm³ (300 K).", "Measured on Hf (P63/mmc): volume 22.38 Å³/atom (diffraction).", "Measured on Hf (P63/mmc): volume 22.35 Å³/atom (diffraction)."], "structure": {"cell": {"a": 4.974, "c": 3.089}, "sites": [["Hf", "1a", 0, 0, 0], ["Hf", "2d", "1/3", "2/3", 0.5]], "relaxed_in": "r²SCAN", "before_relaxation": {"source": "a calculated one from the Open Quantum Materials Database", "space_group": "P6/mmm", "cell": {"a": 4.975, "c": 3.09}, "sites": [["Hf", "1a", 0, 0, 0], ["Hf", "2d", "1/3", "2/3", 0.5]]}}, "notes_on_the_results": {"notes": ["Another structure of this formula, a measured one (COD 1539076) in space group P6_3/mmc, lies 34 meV per atom below the crystal. That structure has a formation energy of 0.000 eV per atom and 22.4 Å³ per atom, and is listed with 2 atoms in its primitive cell. On its own mesh of k-points, that structure's gap is zero in r²SCAN.", "No lower state came from starting with parallel spins."]}, "run_times": {"relaxation_and_ground_state": ["r²SCAN single point, 3 runs (3 atoms): from 5 s (200 k-points, spin-polarised) to 7 s (539 k-points, spin-polarised, light settings) on 4 vCPUs, summing to 17 s.", "r²SCAN relaxation (3 atoms, 768 k-points, 5 steps): 10 s on 4 vCPUs (AMD EPYC).", "r²SCAN relaxation (3 atoms, 4,116 k-points, 5 steps): 10 s on 16 vCPUs (AMD EPYC).", "r²SCAN single point with band energies (3 atoms, 832 k-points, bands at 255 k-points): 7 s on 4 vCPUs (AMD EPYC).", "r²SCAN single point with density of states (3 atoms, 2,736 k-points): 10 s on 4 vCPUs (AMD EPYC).", "r²SCAN+SOC single point with density of states (3 atoms, 2,736 k-points): 12 s on 16 vCPUs (AMD EPYC).", "Together these used 8.8 vCPU-minutes."]}}